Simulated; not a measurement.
{"formula": "C16H20Gd2O20S2", "space_group": "P-1", "property": "effective masses", "method": {"name": "r²SCAN+rVV10 without spin–orbit coupling or phonons, as the bare bands' conductivity masses, averaged over each edge's carriers at 300 K", "program": "The DFT code and BoltzTraP2 26.3.1", "known_error": "We have no test on magnets or on bands as narrow as its electrons' and holes', whose masses depend strongly on the functional, and whose real carriers often hop as small polarons."}, "notes": ["A carrier's mass is the harmonic mean over directions.", "The distance to the next band is the least at one k-point, among the states within 0.1 eV of the edge.", "A density-of-states mass is that of one band with both spins which would hold as many carriers.", "Spin–orbit coupling on its heavy atoms can change the masses markedly.", "The moments are held in their order, which a real crystal may have lost at 300 K. Another order, even of nearly the same energy, can halve or double a heavy mass.", "Values are capped at 50 mₑ. A heavier mass is only rough, and the interpolation's noise can make it far too light.", "Coordinates of k are in the reciprocal axes of the conventional cell.", "The remaining notes are on the crystal's structure and ground state.", "The gap in r²SCAN+rVV10 is typically 20 to 30% too narrow, by our tests.", "r²SCAN+rVV10 can choose the wrong magnetic order, or give one to a crystal that really has none."], "caution": "The crystal's structure or ground state is in some doubt; see the notes after the results.", "structure": {"cell": {"a": 7.654, "b": 8.547, "c": 10.277, "alpha": 71.01, "beta": 87.17, "gamma": 68.71}, "sites": [["Gd", "2i", 0.1697, 0.2243, 0.1084], ["H", "2i", 0.2212, 0.2408, 0.6343], ["H", "2i", 0.2581, 0.8314, 0.4022], ["H", "2i", 0.2687, 0.3361, 0.3848], ["H", "2i", 0.2871, 0.6328, 0.2696], ["H", "2i", 0.2561, 0.5518, 0.0697], ["H", "2i", 0.3003, 0.0399, 0.4262], ["H", "2i", 0.4495, 0.3885, 0.1329], ["H", "2i", 0.4319, 0.8799, 0.9722], ["H", "2i", 0.425, 0.0525, 0.8605], ["H", "2i", 0.4685, 0.0769, 0.344], ["C", "2i", 0.0883, 0.9158, 0.0324], ["C", "2i", 0.1765, 0.417, 0.8079], ["C", "2i", 0.2081, 0.4841, 0.6593], ["C", "2i", 0.2171, 0.6524, 0.5924], ["C", "2i", 0.2292, 0.3706, 0.5832], ["C", "2i", 0.2463, 0.7041, 0.4529], ["C", "2i", 0.2552, 0.424, 0.4433], ["C", "2i", 0.2641, 0.5905, 0.3782], ["O", "2i", 0.0212, 0.8803, 0.7153], ["O", "2i", 0.0578, 0.5148, 0.8657], ["O", "2i", 0.0877, 0.7738, 0.0223], ["O", "2i", 0.2177, 0.935, 0.0887], ["O", "2i", 0.2674, 0.2555, 0.8752], ["O", "2i", 0.2936, 0.9233, 0.6023], ["O", "2i", 0.3173, 0.4224, 0.102], ["O", "2i", 0.3394, 0.0847, 0.3338], ["O", "2i", 0.3339, 0.6739, 0.8144], ["O", "2i", 0.5101, 0.0768, 0.111], ["S", "2i", 0.2175, 0.7924, 0.6879]], "relaxed_in": "r²SCAN+rVV10", "starting_structure": "a measured one from the Crystallography Open Database"}, "values": {"electron_mass_mₑ": "over 50", "electron_masses_by_direction_mₑ": {"at 16° from a": "over 50", "at 14° from [1−10]": "over 50", "at 4° from the normal to the ab plane": "over 50"}, "electron_density_of_states_mass_mₑ": 13, "effective_density_of_conduction_states_at_300_K_per_cm3": 1.2e+21, "conduction_bottom_at": "zone-boundary point k = (0, 0.5, 0.5)", "distance_to_the_next_conduction_band_of_its_spin_eV": 0.26, "distance_to_the_conduction_bottom_of_the_other_spin_eV": 0.02, "hole_mass_mₑ": 5.8, "hole_masses_by_direction_mₑ": {"at 5° from a": 2.8, "at 3° from c": 6.7, "normal to the ac plane": "over 50"}, "hole_density_of_states_mass_mₑ": 5.7, "effective_density_of_valence_states_at_300_K_per_cm3": 3.4e+20, "valence_top_at": "zone-boundary point k = (0, 0, 0.5)", "distance_to_the_next_valence_band_of_its_spin_eV": 0.02, "distance_to_the_valence_top_of_the_other_spin_eV": 0.01}, "ground_state": {"method": "r²SCAN+rVV10", "program": "dft", "energy_above_hull_meV_per_atom": 116, "magnetic_order": "ferromagnetic", "kind_of_order_is_decided_in_this_method": false}, "notes_on_the_results": {"notes": ["Electrons, whose edge lies at the zone-boundary point k = (0, 0.5, 0.5): 92 mₑ at 16° from a, 150 at 14° from [1−10] and 430 at 4° from the normal to the ab plane, with a harmonic mean of 150. Their density-of-states mass, that of one band with both spins which would hold as many carriers as all their valleys do, is 13.3 mₑ. At the edge's own wavevector, the next band of its spin lies 0.27 eV higher. Among the states within 0.1 eV of the edge, that vertical distance falls to about 0.26 eV. The other spin's edge lies about 0.02 eV higher.", "Holes, whose edge lies at the zone-boundary point k = (0, 0, 0.5): 2.80 mₑ at 5° from a, 6.73 at 3° from c and 110 normal to the ac plane, with a harmonic mean of 5.83. Their density-of-states mass, that of one band with both spins which would hold as many carriers as all their valleys do, is 5.71 mₑ. At the edge's own wavevector, the next band of its spin lies 0.28 eV lower. Among the states within 0.1 eV of the edge, that vertical distance falls to about 0.02 eV. The other spin's edge lies about 0.01 eV lower.", "The remaining notes are on the crystal's structure and ground state.", "Its volume ends 5% smaller than in the measured structure from which it began. The calculation leaves out thermal and zero-point expansion.", "The magnetic order is undecided, since the lowest states are too close to rank with confidence."]}, "run_times": {"this_property": ["r²SCAN+rVV10 single point with band energies, 8 runs (60 atoms, 72 k-points, spin-polarised): from 1.9 min (bands at 149 k-points) to 3.9 min (bands at 160 k-points) on 16 vCPUs, summing to 20 min.", "BoltzTraP2, band interpolation and Boltzmann transport (60 atoms, 16 bands, 530 irreducible k-points): 7 s on 4 vCPUs (AMD EPYC).", "Together these used 5.4 vCPU-hours."]}}